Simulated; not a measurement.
{"formula": "Rb2LaPmSe4", "space_group": "P2/m", "property": "electric field gradients and quadrupole couplings", "method": {"name": "r²SCAN+rVV10", "program": "our DFT code", "known_error": "In our tests on 74 crystals, 83 quadrupole couplings of various elements lay typically 10% from the measured ones, and within 25% four times in five, though small ones can be far off."}, "notes": ["The gradients are for atoms at rest. Vzz is the tensor's principal value of largest size. A coupling is the size of eQVzz/h, for the isotope's tabulated quadrupole moment Q (Stone, IAEA, INDC(NDS)-0833, 2021). A site's number counts its element's sites in the structure's order.", "Any hyperfine field from the 4f moments of Pm is left out.", "The remaining notes are on the crystal's structure and ground state.", "Pm is calculated as trivalent, with its 4f electrons held in the core, so their moment and levels are left out. Its PAW file is pslibrary's, regenerated with an added f projector that was set by agreement with VASP.", "The gap in r²SCAN+rVV10 is usually too narrow, but the 4f levels that are left out, above all Pr's and Tb's, can really lie inside a wide gap, and make the real one narrower still."], "structure": {"cell": {"a": 7.574, "b": 4.372, "c": 8.291, "beta": 107.71}, "sites": [["Rb", "1a", 0, 0, 0], ["Rb", "1e", 0.5, 0.5, 0], ["La", "1f", 0, 0.5, 0.5], ["Pm", "1g", 0.5, 0, 0.5], ["Se", "2m", 0.2403, 0, 0.7045], ["Se", "2n", 0.2709, 0.5, 0.2973]], "relaxed_in": "r²SCAN+rVV10", "starting_structure": "a calculated one from the Alexandria database"}, "values": {"sites": {"Rb1": {"Vzz_1e21_V_per_m2": -3.94, "asymmetry": 0.05, "isotope": "87Rb", "quadrupole_coupling_size_MHz": 12.7, "highest_NQR_line_MHz": 6.37}, "Rb2": {"Vzz_1e21_V_per_m2": -4.38, "asymmetry": 0.05, "isotope": "87Rb", "quadrupole_coupling_size_MHz": 14.2, "highest_NQR_line_MHz": 7.08}, "La": {"Vzz_1e21_V_per_m2": 4.17, "asymmetry": 0.15, "Vzz_axis": "at 61° to its shortest bond (to Se)", "isotope": "139La", "quadrupole_coupling_size_MHz": 20.8, "highest_NQR_line_MHz": 4.44}, "Pm": {"Vzz_1e21_V_per_m2": null}, "Se1": {"Vzz_1e21_V_per_m2": 1.85, "asymmetry": 0.68}, "Se2": {"Vzz_1e21_V_per_m2": -1.9, "asymmetry": 0.42}}}, "ground_state": {"method": "r²SCAN+rVV10", "program": "our DFT code", "energy_above_hull_meV_per_atom": 2, "magnetic_order_without_4f_moments": "none"}, "notes_on_the_results": {"notes": ["In 10²¹ V/m², Vzz comes out as +3.25 (asymmetry 0.01) at Pm. That isn't given as a value, since the 4f electrons are frozen as a round shell, which leaves out their own gradient."]}, "run_times": {"this_property": ["Our DFT code, r²SCAN+rVV10 single point with electric field gradients (8 atoms, 144 k-points): 46 s on 4 vCPUs (Intel Xeon)."]}}